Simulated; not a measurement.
{"formula": "MnNi4Ir", "space_group": "Cmmm", "property": "magnetic ground state among collinear orders", "method": {"name": "r²SCAN", "program": "dft", "known_error": "On metals of V to Ni other than oxides and halides in our tests, it told rightly whether a magnet has a net moment or is an antiferromagnet in 82 of 96, made strong magnets' net moments 14% too large on average, and gave moments to 13 of 22 that have no magnetic order. Its competing phases and elements may have used any of our builds. Put on one zero, their energies agreed within 0.13 meV per atom in nine of ten, but about one magnetic run in fifty ended in another state."}, "notes": ["The moments are spins alone, and a site's is that within a sphere whose radius is about 0.4 of its atom's shortest bond.", "A label such as Ni1 counts that element's sites, in the structure's order.", "The values with spin–orbit coupling rest on a further run, with no atom moved and the spins started along c. All the others leave it out.", "Moments that are too large can reverse the polarisation's sign, as they do in iron.", "In our tests r²SCAN made most magnetic metals' net moments too large, a few by over half. A weak moment can be several times too large, and even a large one may not be real."], "caution": "Some of these results are doubtful; see the notes after them.", "values": {"magnetic_order": "ferromagnetic", "kind_of_order_is_decided_in_this_method": true, "net_moment_μB_per_formula_unit": 6.65, "magnetisation_T": 1.11, "site_moments_μB": {"Mn": 3.47, "Ni1": 0.77, "Ni2": 0.75, "Ir": 0.39}, "spin_polarisation_at_fermi_level_percent": -24, "with_spin_orbit": {"sizes_of_spin_moments_μB": {"Mn": 3.47, "Ni": 0.74, "Ir": 0.35}, "net_spin_moment_μB_per_formula_unit": 6.54}, "without_it_on_the_same_k_points": {"sizes_of_spin_moments_μB": {"Mn": 3.48, "Ni": 0.76, "Ir": 0.38}, "net_spin_moment_μB_per_formula_unit": 6.65}, "list_of_orders": [{"order": "parallel spins", "energy_meV_per_magnetic_atom": 0}, {"order": "spins opposed in none of the Mn–Mn pairs at 3.60 Å, none at 3.62 Å and half at 5.65 Å", "energy_meV_per_magnetic_atom": 28}, {"order": "spins opposed in none of the Mn–Mn pairs at 3.60 Å, none at 3.62 Å and all at 5.65 Å", "energy_meV_per_magnetic_atom": 54}, {"order": "parallel spins on Mn with Ni1 and Ni2 opposed", "energy_meV_per_magnetic_atom": 59}, {"order": "spins opposed in all of the Mn–Mn pairs at 3.60 Å, all at 3.62 Å and half at 5.65 Å", "energy_meV_per_magnetic_atom": 66}]}, "structure": {"cell": {"a": 3.604, "b": 10.715, "c": 3.623}, "sites": [["Mn", "2a", 0, 0, 0], ["Ni", "4i", 0, 0.3282, 0], ["Ni", "4j", 0, 0.1727, 0.5], ["Ir", "2c", 0.5, 0, 0.5]], "relaxed_in": "r²SCAN", "starting_structure": "a calculated one from the Alexandria database"}, "ground_state": {"method": "r²SCAN", "program": "dft", "energy_above_hull_meV_per_atom": 50}, "notes_on_the_results": {"notes": ["By their coarse meshes of k-points, the list's energies can be several meV off.", "The polarisation is averaged over about 0.1 eV, and is negative since it favours the minority spin.", "This is the lowest state found from eight collinear starts. The list's distances and energies, per Mn or Ni atom, are from rougher runs with fewer k-points, on the structure relaxed from parallel spins. With the two compared states relaxed and with the full k-points, the best other state of short period (spins opposed in none of the pairs at 3.60 Å, none at 3.62 Å and all at 5.65 Å) lies 52 meV per Mn or Ni atom higher. An order that turns over less often, as with two layers up and two down, or unevenly, as with one spin in four, lies closer to parallel spins, at +28 meV per Mn or Ni atom in the rougher runs, but isn't counted as the best other state. The list leaves out further states, from +68 up."]}}